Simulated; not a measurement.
{"formula": "CaCo2Zn9", "space_group": "I4_1/amd", "property": "plasma frequency and Fermi velocity", "method": {"name": "r²SCAN", "program": "The DFT code and BoltzTraP2 26.3.1", "known_error": "In our tests on 28 metals, its plasma frequencies missed the measured ones by 13% in the median and were mostly too high, most of all in the magnets Fe and FeSn, at 1.7 and 2.6 times the measured."}, "notes": ["BoltzTraP2 interpolated the bands from 766 irreducible k-points. The sums over the Fermi surface are at 300 K, without spin–orbit coupling. The plasma frequency is Drude's, unscreened. All electrons are taken to have one mean free path λ, which isn't calculated. Correlations that make electrons heavier are left out.", "These are the figures of the magnetic order that is given, and can change much with that order.", "The remaining notes are on the crystal's structure and ground state.", "r²SCAN puts the magnetic metals Cr, Fe and Co too low in energy beside many of their compounds, so one that has been made can seem unstable, most of all where that element is among its competing phases.", "r²SCAN can give a metal moments that are too large, or that the real one lacks, and can choose the wrong order."], "structure": {"origin_choice": 2, "cell": {"a": 10.337, "c": 6.705}, "sites": [["Ca", "4a", 0, 0.75, 0.125], ["Co", "8d", 0, 0, 0.5], ["Zn", "4b", 0, 0.25, 0.375], ["Zn", "32i", 0.1219, 0.0435, 0.19]], "relaxed_in": "r²SCAN", "starting_structure": "a calculated one from the Alexandria database"}, "values": {"plasma_frequency_eV": 2.69, "rms_fermi_velocity_1e5_m_per_s": 3.19, "resistivity_times_mean_free_path_1e-16_ohm_m2": 23.8, "lowest_plasma_frequency_eV": 2.41, "highest_plasma_frequency_eV": 2.82, "resistivity_times_mean_free_path_along_best_axis_1e-16_ohm_m2": 21.7, "resistivity_times_mean_free_path_along_worst_axis_1e-16_ohm_m2": 29.3}, "ground_state": {"method": "r²SCAN", "program": "dft", "energy_above_hull_meV_per_atom": 53, "magnetic_order": "antiferromagnetic"}, "notes_on_the_results": {"notes": ["The plasma frequency is 2.82 eV in the ab plane and 2.41 along c, with a root mean square of 2.69. On their own k-mesh, these sums have 0.41 states per eV and atom at the Fermi level.", "The resistivity times λ is 21.7 × 10⁻¹⁶ Ω m² in the ab plane and 29.3 along c, with a harmonic mean of 23.8."]}, "run_times": {"this_property": ["r²SCAN single point with band energies, 8 runs (24 atoms, 256 k-points, spin-polarised): from 39 s (bands at 51 k-points) to 5.0 min (bands at 320 k-points) on 16 vCPUs, summing to 17 min.", "BoltzTraP2, band interpolation and Boltzmann transport, 4 runs (24 atoms, 20 bands): from 3 s (51 irreducible k-points) to 7 s (766 irreducible k-points) on 4 vCPUs (Intel Xeon), summing to 19 s.", "Together these used 4.7 vCPU-hours."]}}